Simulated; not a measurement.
{"formula": "SrVTeO6", "space_group": "P312", "property": "altermagnetism and spin splitting", "method": {"name": "r²SCAN", "program": "dft", "known_error": "Its classing of a given order agreed with a second analysis for all 137 antiferromagnets in our tests, so it is as sure as the calculated order and structure."}, "notes": ["These values belong to the calculated collinear order, which may well not be the real one, and another order would have others.", "The values leave out spin–orbit coupling.", "The remaining notes are on the crystal's structure and ground state.", "r²SCAN can choose the wrong magnetic order, or give one to a crystal that really has none."], "caution": "The crystal's structure or ground state is in some doubt; see the notes after the results.", "values": {"is_altermagnet": false, "largest_spin_moment_within_a_sphere_μB": 0.78}, "structure": {"cell": {"a": 5.165, "c": 5.351}, "sites": [["Sr", "1a", 0, 0, 0], ["V", "1d", "1/3", "2/3", 0.5], ["Te", "1f", "2/3", "1/3", 0.5], ["O", "6l", 0.388, 0.0004, 0.7026]], "relaxed_in": "r²SCAN", "starting_structure": "a calculated one, made by putting other elements into a structure from the Materials Project or the Crystallography Open Database and relaxing it with the learned potential PET-OMat"}, "ground_state": {"method": "r²SCAN", "program": "dft", "energy_above_hull_meV_per_atom": 22, "magnetic_order": "antiferromagnetic"}, "notes_on_the_results": {"notes": ["In the calculated order, spins are opposed in 2/3 of the V–V pairs at 5.16 Å and in all at 5.35 Å. The real crystal's pattern can be another.", "It isn't an altermagnet, since a translation takes one spin's atoms to the other's, which makes the two spins' bands the same at every k-point. None of the orders that were searched is one.", "The remaining notes are on the crystal's structure and ground state.", "Without a U, the gap in r²SCAN of a compound with moments on an open d shell can be several times too narrow."]}}